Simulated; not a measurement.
{"formula": "CaVO3", "space_group": "C2/c", "property": "relaxed structure and formation energy", "method": {"name": "r²SCAN+U (U = 1 eV on V)", "program": "dft", "known_error": "On oxides and halides with a U in our tests, it missed measured formation enthalpies by 0.03 eV per atom and volumes by 1% on average. Its competing phases and elements may have used any of our builds. Put on one zero, their energies agreed within 0.13 meV per atom in nine of ten, but about one magnetic run in fifty ended in another state."}, "notes": ["The hull is built from a list of measured and predicted phases of these elements, in the same method. Most of those were relaxed by a learned potential and then loosely by DFT, which in a few left the potential's cell as it was.", "The energies of the metals with a U, and of O₂, F₂ and Cl₂, each have a shift that is fitted to measured formation enthalpies.", "A label such as O1 counts that element's sites, in the structure's order.", "The formation energy is relative to fcc Ca, V's fitted energy and O₂'s fitted energy.", "Its gap is called direct or indirect in the zone of the magnetic cell, which is twice as large as the crystal's primitive cell and folds its bands.", "In our tests on six oxides and oxyhalides of Ti or V with one d electron, the gap in r²SCAN with a U was 0.1 to 0.7 eV too narrow in three, but about 0.8 too wide in the three whose measured gaps are only 0.1 to 0.2 eV.", "r²SCAN+U can choose the wrong magnetic order, or give one to a crystal that really has none.", "A U can give moments to a compound with one d electron that really has none, as it does the metal SrVO₃, and VO₂, whose ions really pair.", "With a U, an order of the d orbitals can distort a crystal far more than it really does."], "caution": "Some of these results are doubtful; see the notes after them.", "structure": {"cell": {"a": 9.351, "b": 5.31, "c": 5.215, "beta": 123.67}, "sites": [["Ca", "4e", 0, 0.2411, 0.25], ["V", "4c", 0.25, 0.25, 0], ["O", "4e", 0, 0.791, 0.25], ["O", "8f", 0.2335, 0.4425, 0.6896]], "relaxed_in": "r²SCAN+U (U = 1 eV on V)", "before_relaxation": {"source": "a calculated one from the Open Quantum Materials Database", "space_group": "R-3c", "cell": {"a": 5.422, "c": 12.87}, "sites": [["Ca", "6a", 0, 0, 0.25], ["V", "6b", 0, 0, 0], ["O", "18e", 0.4283, 0, 0.25]]}}, "values": {"formation_energy_eV_per_atom": -2.935, "energy_above_hull_meV_per_atom": 11, "band_gap_eV": 0.21, "gap_is_direct": false, "least_direct_gap_eV": 0.29, "density_g_per_cm3": 4.28, "volume_Å3_per_atom": 10.77, "magnetic_order": "antiferromagnetic", "kind_of_order_is_decided_in_this_method": true, "net_moment_μB_per_formula_unit": 0.0, "dimensions_of_bonding": 3, "is_polar": false, "nearest_neighbours_Å": {"V–O": 1.85, "Ca–O": 2.37}, "neighbours": {"Ca": "10 O at 2.37 to 2.92 Å [2 more O at 3.03 Å]", "V": "6 O (2 at 1.85 and 4 at 1.96 Å) [VO₆ octahedron]", "O1": "2 V at 1.96 Å (167° apart) and 4 Ca (1 at 2.39, 2 at 2.61 and 1 at 2.92 Å)", "O2": "2 V at 1.85 and 1.96 Å (156° apart) and 3 Ca (1 at 2.37, 1 at 2.53 and 1 at 2.91 Å)"}, "shortest_distances_of_other_pairs_Å": {"Ca–V": 3.25, "Ca–Ca": 3.65, "V–V": 3.72}, "lowest_mixture_of_other_formulas": [{"formula": "Ca10V6O25", "space_group": "P-6", "share_of_atoms": 0.586, "formation_energy_eV_per_atom": -3.032, "structure_is_from": "the Materials Project"}, {"formula": "CaV2O4", "space_group": "P2_1/c", "share_of_atoms": 0.3, "formation_energy_eV_per_atom": -2.81, "structure_is_from": "the Materials Project"}, {"formula": "CaV2O5", "space_group": "Pmmn", "share_of_atoms": 0.114, "formation_energy_eV_per_atom": -2.814, "structure_is_from": "the Materials Project"}], "energy_above_that_mixture_meV_per_atom": 5}, "measured": ["Measured on CaVO3 (perovskite type, Pnma): density 4.291 g/cm³ (X-ray cell volume)."], "notes_on_the_results": {"notes": ["A learned potential took the first steps in at least one of the crystal's relaxations, and DFT finished the one that gave this structure. The crystal may be unstable against a distortion of lower symmetry.", "The starting structure has space group R-3c with 10 atoms in the primitive cell.", "Through its 10 O, Ca shares faces with 2 Ca and 4 V, edges with 4 Ca and 4 V, and corners with 8 Ca. Through its 6 O, V shares faces with 4 Ca, edges with 4 Ca, and corners with 6 V (V–O–V 156 to 167°).", "The crystal lies 11 meV per atom above another structure of this formula, one from the Materials Project in space group P2_1/c. That structure has a formation energy of −2.946 eV per atom and 10.8 Å³ per atom, and is listed with 20 atoms in its primitive cell. On its own mesh of k-points, that structure's gap is 0.6 eV in r²SCAN+U (a full calculation may find another magnetic order, and a gap that differs by about 1 eV).", "Occupations of the d shells' natural orbitals, out of 1 for each spin, with U = 1 eV on V: V, majority 0.94, 0.35, 0.29, 0.28, 0.23 and minority 0.31, 0.28, 0.21, 0.19, 0.14.", "The electrons with a U may settle in several states, and this is the lowest that a search found in this cell. The orbitals with a U have less symmetry than the starting structure, and the atoms were free to follow.", "The search for the ground state also went on from the structure and moments of another calculation of this crystal, which had ended lower than its usual starts, and whose times aren't counted here. That calculation began from its own structure, in space group C2/c, which may have been a measured one."]}, "run_times": {"relaxation_and_ground_state": ["The learned potential PET-OMat, first guess at the structure, which DFT may not use (10 atoms): 7 s on 4 vCPUs (Intel Xeon).", "r²SCAN+U single point (10 atoms, 108 k-points, spin-polarised): 55 s on 4 vCPUs (AMD EPYC).", "r²SCAN+U search for the lowest filling of the orbitals, 3 runs (spin-polarised, light settings): from 13 s (20 atoms, 12 k-points) to 71 s (10 atoms, 3×3×3 k-mesh) on 4 vCPUs (AMD EPYC), summing to 2.3 min.", "r²SCAN+U search for the lowest filling of the orbitals (20 atoms, 12 k-points, spin-polarised, light settings): 5 s on 16 vCPUs (Intel Xeon).", "r²SCAN+U single point, 7 runs: from 10 s (10 atoms, 75 k-points, spin-polarised) to 18 s (10 atoms, 245 k-points, spin-polarised, light settings) on 4 vCPUs (AMD EPYC), summing to 88 s.", "r²SCAN+U single point, 18 runs (spin-polarised): from 4 s (20 atoms, 24 k-points, light settings) to 52 s (20 atoms, 420 k-points) on 16 vCPUs, summing to 5.7 min.", "r²SCAN+U relaxation, 6 runs (spin-polarised): from 10 s (20 atoms, 90 k-points, 2 steps) to 78 s (20 atoms, 200 k-points, 7 steps) on 16 vCPUs, summing to 3.6 min.", "r²SCAN+U single point with band energies, 2 runs (20 atoms, 200 k-points, spin-polarised): 23 s (bands at 59 k-points) and 35 s (bands at 181 k-points) on 16 vCPUs (Intel Xeon).", "Together these used 3.1 vCPU-hours."]}}